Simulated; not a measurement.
{"formula": "IrPt6Cu", "space_group": "I4/mmm", "property": "relaxed structure and formation energy", "method": {"name": "r²SCAN", "program": "dft", "known_error": "On alloys and other crystals with few anions or none in our tests, it missed measured formation enthalpies by 0.05 eV per atom and volumes by 1.5% on average. Its competing phases and elements may have used any of our builds. Put on one zero, their energies agreed within 0.13 meV per atom in nine of ten, but about one magnetic run in fifty ended in another state."}, "notes": ["A learned potential took the relaxation's first steps, and DFT finished it. No distortion of lower symmetry was looked for, except any that an order of spins or orbitals brings, so the crystal may be unstable against one.", "The values with spin–orbit coupling rest on a further run, with no atom moved. All the others leave it out.", "The hull is built from a list of measured and predicted phases of these elements, in the same method. Most of those were relaxed by a learned potential and then loosely by DFT, which in a few left the potential's cell as it was.", "In our tests the cohesive energies of 22 transition metals missed by 0.4 eV per atom on average, and a compound carries its elements' errors in proportion.", "The states at the Fermi level are averaged over about 0.1 eV.", "A label such as Pt1 counts that element's sites, in the structure's order.", "The formation energy is relative to fcc Ir, fcc Pt and fcc Cu.", "Our list of phases has no other structure of this formula, so none was compared."], "values": {"formation_energy_eV_per_atom": -0.02, "energy_above_hull_meV_per_atom": 60, "cohesive_energy_eV_per_atom": 5.66, "band_gap_eV": 0.0, "states_at_fermi_level_per_eV_per_atom": 0.96, "unenhanced_sommerfeld_coefficient_mJ_per_K2_per_mol_of_atoms": 2.27, "density_g_per_cm3": 20.09, "volume_Å3_per_atom": 14.74, "magnetic_order": "none", "formation_energy_with_spin_orbit_eV_per_atom": -0.014, "band_gap_with_spin_orbit_eV": 0.0, "states_at_fermi_level_with_spin_orbit_per_eV_per_atom": 0.92, "dimensions_of_bonding": 3, "is_polar": false, "nearest_neighbours_Å": {"Ir–Pt": 2.69, "Pt–Cu": 2.69, "Pt–Pt": 2.73}, "neighbours": {"Ir": "8 Pt at 2.69 Å and 4 Cu at 2.73 Å [cuboctahedron]", "Pt1": "12 Pt (4 at 2.73, 4 at 2.81 and 4 at 2.86 Å) [cuboctahedron]", "Pt2": "2 Ir at 2.69 Å, 2 Cu at 2.69 Å and 8 Pt (4 at 2.73, 2 at 2.81 and 2 at 2.86 Å) [cuboctahedron]", "Cu": "8 Pt at 2.69 Å and 4 Ir at 2.73 Å [cuboctahedron]"}, "shortest_distances_of_other_pairs_Å": {"Ir–Ir": 3.86, "Cu–Cu": 3.86}, "lowest_mixture_of_other_formulas": [{"formula": "Pt7Cu", "space_group": "Fm-3m", "share_of_atoms": 0.75, "formation_energy_eV_per_atom": -0.082, "structure_is_from": "the Materials Project"}, {"formula": "Pt3Cu", "space_group": "Cmmm", "share_of_atoms": 0.125, "formation_energy_eV_per_atom": -0.141, "structure_is_from": "Alexandria"}, {"formula": "Ir", "share_of_atoms": 0.125}], "energy_above_that_mixture_meV_per_atom": 60}, "structure": {"cell": {"a": 3.864, "c": 15.789}, "sites": [["Ir", "2a", 0, 0, 0], ["Pt", "4e", 0, 0, 0.2476], ["Pt", "8g", 0, 0.5, 0.1188], ["Cu", "2b", 0, 0, 0.5]], "relaxed_in": "r²SCAN", "before_relaxation": {"source": "a calculated one from the Alexandria database", "space_group": "I4/mmm", "cell": {"a": 3.901, "c": 15.935}, "sites": [["Ir", "2a", 0, 0, 0], ["Pt", "4e", 0, 0, 0.2477], ["Pt", "8g", 0, 0.5, 0.119], ["Cu", "2b", 0, 0, 0.5]]}}, "notes_on_the_results": {"notes": ["No lower state came from starting with parallel or opposed spins."]}, "run_times": {"relaxation_and_ground_state": ["The learned potential PET-MAD, first guess at the structure, which DFT may not use (8 atoms): 13 s on 4 vCPUs (AMD EPYC).", "r²SCAN single point, 17 runs: from 4 s (8 atoms, 243 k-points, light settings) to 29 s (16 atoms, 196 k-points, spin-polarised, light settings) on 4 vCPUs (AMD EPYC), summing to 3.0 min.", "r²SCAN single point, 2 runs (16 atoms, spin-polarised, light settings): 15 s (200 k-points) and 31 s (288 k-points) on 16 vCPUs (AMD EPYC).", "r²SCAN relaxation (8 atoms, 400 k-points, 4 steps): 17 s on 4 vCPUs (AMD EPYC).", "r²SCAN single point with band energies (8 atoms, 400 k-points, bands at 172 k-points): 29 s on 4 vCPUs (AMD EPYC).", "r²SCAN single point with density of states (8 atoms, 144 k-points, 1,152-point k-mesh for the density of states): 9 s on 4 vCPUs (AMD EPYC).", "r²SCAN+SOC single point with density of states (8 atoms, 144 k-points, 1,152-point k-mesh for the density of states): 16 s on 16 vCPUs (AMD EPYC).", "Together these used 33 vCPU-minutes."]}}